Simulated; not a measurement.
{"formula": "La2MnIr3", "space_group": "R-3m", "property": "Mössbauer parameters", "of": {"nucleus": "193Ir"}, "method": {"name": "r²SCAN", "program": "dft", "known_error": "These runs use the DFT code's usual PAW data, as the ground state did."}, "notes": ["The hyperfine field rests on the calculated magnetic order, leaves out its orbital and dipolar parts, which can be as large, and isn't given as a value. It has hardly been tested at this nucleus, and may be several times off.", "Spin–orbit coupling is left out, which can move the gradients at and beside Ir. In our tests it moved some heavy elements' by next to nothing, and Bi's in Bi₂Se₃ by over half.", "The gradients are those of the magnetic state, whose order, uneven filling of the orbitals or slight distortion can give a site a gradient or an asymmetry that the structure's symmetry forbids.", "Where the asymmetry is near 1, the signs and Vzz's axis say little.", "A range runs over a site's atoms, which the magnetic state makes differ.", "The remaining notes are on the crystal's structure and ground state.", "r²SCAN can give a metal moments that are too large, or that the real one lacks, and can choose the wrong order."], "caution": "The crystal's structure or ground state is in some doubt; see the notes after the results.", "values": {"sites": {"Ir": {"isomer_shift_mm_per_s": 1.1, "quadrupole_splitting_mm_per_s": 4.55, "Vzz_1e21_V_per_m2": {"from": 25.2, "to": 26.1}, "asymmetry": {"from": 0.95, "to": 0.99}, "contact_hyperfine_field_T": null}}}, "structure": {"cell": {"a": 5.659, "c": 12.402}, "sites": [["La", "6c", 0, 0, 0.3731], ["Mn", "3a", 0, 0, 0], ["Ir", "9d", 0.5, 0, 0.5]], "relaxed_in": "r²SCAN", "starting_structure": "a guess, made by putting other elements into another crystal's structure, and relaxing or resizing it with learned potentials"}, "ground_state": {"method": "r²SCAN", "program": "dft", "energy_above_hull_meV_per_atom": 0, "magnetic_order": "antiferromagnetic"}, "notes_on_the_results": {"notes": ["The parameters are for atoms at rest. Velocities are for the γ ray of 73 keV. The splitting has the sign of eQVzz, for the ground level's tabulated quadrupole moment Q of +751 mb (Stone, IAEA, INDC(NDS)-0833, 2021).", "At Ir the asymmetry is so near 1 that the quadrupole splitting and Vzz have no sign.", "At Ir the calculation gives a contact hyperfine field of size 0.0 to 23.6 T.", "By Löwdin's projections in the DFT code, Ir's d orbitals hold 8.06 electrons, and dxy + dx²−y² − (dxz + dyz)/2 − dz² is +0.18, with z along the axis of Vzz. These counts move charge from anions to cations, so they compare only between sites with like neighbours, and to about 0.03 electron. A positive imbalance makes Vzz more positive, but uneven p orbitals, which aren't counted, often outweigh it.", "The isomer shift is against Ir metal, from the density at the nucleus by a straight line that is fitted to the measured shifts of 7 sites. So few sites make the known error itself unsure, and five of them are complex ions, which we calculated in salts of our own choice.", "The remaining notes are on the crystal's structure and ground state.", "In its magnetic order, a distortion strains the crystal by up to 0.3%, which is averaged out in the structure that is given."]}, "run_times": {"this_property": ["r²SCAN single point with electric field gradients (12 atoms, 792 k-points, spin-polarised): 5.1 min on 16 vCPUs (Intel Xeon).", "r²SCAN single point with electric field gradients on a coarser k-mesh as a check (12 atoms, 400 k-points, spin-polarised): 72 s on 16 vCPUs (Intel Xeon).", "r²SCAN single point (12 atoms, 392 k-points, spin-polarised): 62 s on 16 vCPUs (AMD EPYC).", "Together these used 2.0 vCPU-hours."]}}